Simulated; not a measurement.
{"formula": "CoPtZn2", "space_group": "Fm-3m", "property": "magnetic ground state among collinear orders", "method": {"name": "r²SCAN", "program": "dft", "known_error": "On metals of V to Ni other than oxides and halides in our tests, it told rightly whether a magnet has a net moment or is an antiferromagnet in 82 of 96, made strong magnets' net moments 14% too large on average, and gave moments to 13 of 22 that have no magnetic order. Its competing phases and elements may have used any of our builds. Put on one zero, their energies agreed within 0.13 meV per atom in nine of ten, but about one magnetic run in fifty ended in another state."}, "notes": ["The moments are spins alone, and a site's is that within a sphere whose radius is about 0.4 of its atom's shortest bond.", "The values with spin–orbit coupling rest on a further run, with no atom moved and the spins started along c. All the others leave it out.", "r²SCAN puts the magnetic metals Cr, Fe and Co too low in energy beside many of their compounds, so one that has been made can seem unstable, most of all where that element is among its competing phases.", "Plain r²SCAN's moments in the antiferromagnetic metals that we tested were about right where the measured ones are large, but 1 to 2 μB too high where those are about 2 μB or less. Plain r²SCAN also gives moments, small or large, to many metals that have no magnetic order."], "caution": "Some of these results are doubtful; see the notes after them.", "values": {"magnetic_order": "antiferromagnetic", "kind_of_order_is_decided_in_this_method": true, "net_moment_μB_per_formula_unit": 0.0, "site_moments_μB": {"Co": [1.63, -1.63]}, "with_spin_orbit": {"sizes_of_spin_moments_μB": {"Co": 1.62}}, "without_it_on_the_same_k_points": {"sizes_of_spin_moments_μB": {"Co": 1.62}}, "list_of_orders": [{"order": "the ground state's order (spins opposed in half of the Co–Co pairs at 4.23 Å and all at 5.98 Å)", "energy_meV_per_magnetic_atom": -111}, {"order": "spins opposed in 2/3 of the Co–Co pairs at 4.23 Å and 1/3 at 5.98 Å", "energy_meV_per_magnetic_atom": -34}, {"order": "spins opposed in 2/3 of the Co–Co pairs at 4.23 Å and none at 5.98 Å", "energy_meV_per_magnetic_atom": -2.1}, {"order": "parallel spins", "energy_meV_per_magnetic_atom": 0}]}, "structure": {"cell": {"a": 5.967}, "sites": [["Co", "4a", 0, 0, 0], ["Pt", "4b", 0.5, 0.5, 0.5], ["Zn", "8c", 0.25, 0.25, 0.25]], "relaxed_in": "r²SCAN", "starting_structure": "a calculated one from the Open Quantum Materials Database"}, "ground_state": {"method": "r²SCAN", "program": "dft", "energy_above_hull_meV_per_atom": 61}, "notes_on_the_results": {"notes": ["By their coarse meshes of k-points, the list's energies can be several meV off.", "Spins are opposed in half of the Co–Co pairs at 4.22 Å and in all at 5.97 Å. The spins form alternating (111) layers, 3.4 Å apart.", "This is the lowest state found from five collinear starts. The list's distances and energies, per Co, are from rougher runs with fewer k-points, on the structure relaxed from parallel spins. With the two compared states relaxed and with the full k-points, this state lies 116 meV per Co below parallel spins. The list leaves out the state without moments, which lies at +285."]}}